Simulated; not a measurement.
{"formula": "NaCaRhCl6", "space_group": "P-31c", "property": "refractive index and optical absorption", "method": {"name": "r²SCAN+rVV10 by independent particles, moved to HSE06's gap, without excitons, local fields, phonons or spin–orbit coupling", "program": "dft", "known_error": "In our tests on 54 crystals with direct gaps over 1.2 eV, it missed the refractive index measured below the gap by 3% on average, while Abbe numbers were about a quarter too high, and absorption near the edge was often only half the measured."}, "notes": ["If this gap lies between the filled and the empty d levels of Rh, excitations within that shell can absorb light far below it.", "The onsets share the error of HSE06's gap. In our tests on 13 compounds of Ru, Rh or Os without moments, to which it gave under 2.3 eV, HSE06's gap was always wider than the measured one, by 0.35 eV on average.", "Coordinates of k are in the reciprocal axes of the conventional cell.", "The remaining notes are on the crystal's structure and ground state.", "In our tests on compounds of Rh, Ir, Pd, Pt or Au with oxygen or a halogen, the gap in r²SCAN+rVV10 was typically 30 to 50% narrower than HSE06's, which may itself be too wide."], "values": {"refractive_index_at_long_wavelengths": 1.87, "electronic_permittivity": 3.48, "refractive_index_at_589_nm": 1.92, "birefringence_at_long_wavelengths": 0.004, "birefringence_at_589_nm": 0.001, "abbe_number": 20, "onset_of_direct_absorption_at_1_per_μm_eV": 3.57, "onset_above_band_gap_eV": 0.06, "onset_of_direct_absorption_at_10_per_μm_eV": 3.73, "direct_absorption_at_589_nm_per_μm": 0, "efficiency_of_an_ideal_solar_cell_0.5_μm_thick_by_direct_absorption_percent": 1.0}, "structure": {"cell": {"a": 6.548, "c": 11.671}, "sites": [["Na", "2b", 0, 0, 0], ["Ca", "2c", "1/3", "2/3", 0.25], ["Rh", "2d", "2/3", "1/3", 0.25], ["Cl", "12i", 0.0417, 0.3764, 0.6309]], "relaxed_in": "r²SCAN+rVV10", "starting_structure": "a calculated one from the Alexandria database"}, "ground_state": {"method": "r²SCAN+rVV10", "program": "dft", "energy_above_hull_meV_per_atom": 37, "magnetic_order": "none"}, "notes_on_the_results": {"notes": ["Every transition is moved up by 1.36 eV, which makes the least direct gap 3.51 eV, as in HSE06. That is also its band gap.", "The transition across r²SCAN+rVV10's least direct gap, at a point near k = (0.5, −0.25, 0.33), is forbidden or nearly so: its Kane energy 2|p|²/m is under 0.01 eV. The first transition at that point whose mean Kane energy is 1 eV or more lies 2.15 eV higher.", "The polarisations' onsets lie close together: their spread, from where one reaches 1 per μm to where all do, is 0.03 eV.", "Up to 11 eV, the mean ε₂, smoothed by 0.1 eV, has peaks of 1.3 at 3.9 eV, 5.0 at 5.4 eV and 8.2 at 6.8 eV."]}, "run_times": {"this_property": ["HSE06 single point with band energies (18 atoms, 32 k-points, bands at 3 k-points): 45 s on 16 vCPUs (Intel Xeon).", "r²SCAN+rVV10 single point with independent-particle optics (18 atoms, 48 k-points, 178 bands, k·p interpolation between the k-points): 2.2 min on 4 vCPUs (Intel Xeon).", "r²SCAN+rVV10 single point with independent-particle optics (18 atoms, 48 k-points, 1 k-point for the optics, 51 empty bands): 23 s on 4 vCPUs (AMD EPYC).", "Together these used 22 vCPU-minutes."]}}